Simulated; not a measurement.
{"formula": "CsTbMgTe3", "space_group": "Cmcm", "property": "refractive index and optical absorption", "method": {"name": "r²SCAN+rVV10 by independent particles, moved to HSE06's gap, without excitons, local fields, phonons or spin–orbit coupling", "program": "our DFT code", "known_error": "We have no test with 4f electrons held in the core, and in our tests on 54 other crystals with direct gaps over 1.2 eV, it missed the refractive index measured below the gap by 3% on average."}, "notes": ["If p, d or f levels of Te form a band edge, spin–orbit coupling mixes them, which can shrink the spread between polarisations. The 4f electrons of Tb are held in the core, so every transition from or to them is missing, and the real crystal can absorb light below these onsets.", "The onsets share the error of HSE06's gap. In our tests on six semiconductors with 4f electrons in the core, HSE06's gap was narrower than the measured one, mostly an edge of absorption, by 0.35 eV on average and by up to 0.6.", "Coordinates of k are in the reciprocal axes of the conventional cell.", "The remaining notes are on the crystal's structure and ground state.", "Tb is calculated as trivalent, with its 4f electrons held in the core, so their moment and levels are left out. Its PAW file is pslibrary's, regenerated with an added f projector that was set by agreement with VASP.", "The gap in r²SCAN+rVV10 is typically 20 to 30% too narrow, by our tests.", "With spin–orbit coupling a gap in r²SCAN+rVV10 is usually too narrow, so it needn't be nearer the real one than the gap without.", "The ground state's values with spin–orbit coupling are our DFT code's without it, plus the changes that VASP finds in r²SCAN, since our DFT code can't add it with our PAW files that hold 4f electrons in the core."], "caution": "Some of these results are doubtful; see the notes after them.", "values": {"refractive_index_at_long_wavelengths": 2.42, "electronic_permittivity": 5.85, "refractive_index_at_589_nm": 2.66, "refractive_index_at_589_nm_by_polarisation": {"along a": 2.78, "along b": 2.51, "along c": 2.69}, "birefringence_at_long_wavelengths": 0.13, "birefringence_at_589_nm": 0.263, "abbe_number": null, "onset_of_direct_absorption_at_1_per_μm_eV": 2.47, "onset_above_band_gap_eV": 0.13, "onset_of_direct_absorption_at_10_per_μm_eV": 3.0, "direct_absorption_at_589_nm_per_μm": 0, "efficiency_of_an_ideal_solar_cell_0.5_μm_thick_by_direct_absorption_percent": 12.1}, "structure": {"cell": {"a": 4.509, "b": 16.715, "c": 11.832}, "sites": [["Cs", "4c", 0, 0.2556, 0.25], ["Tb", "4a", 0, 0, 0], ["Mg", "4c", 0, 0.5396, 0.25], ["Te", "4c", 0, 0.9397, 0.25], ["Te", "8f", 0, 0.3763, 0.5503]], "relaxed_in": "r²SCAN+rVV10", "starting_structure": "a calculated one, made by putting other elements into a structure from the Materials Project or the Crystallography Open Database and relaxing it with the learned potential PET-OMat"}, "ground_state": {"method": "r²SCAN+rVV10", "program": "our DFT code", "energy_above_hull_meV_per_atom": 0, "magnetic_order_without_4f_moments": "none"}, "notes_on_the_results": {"notes": ["Every transition is moved up by 0.38 eV, which makes the least direct gap 2.47 eV, as in HSE06. The band gap in HSE06 is 2.34 eV, and without phonons nothing is absorbed between the two.", "The transition across r²SCAN+rVV10's least direct gap, at the zone-boundary point k = (0, 1, 0), is allowed: its Kane energy 2|p|²/m is 1.48 eV, as a mean over polarisations (4.5 along a, 0.00 along b and 0.00 along c).", "Some polarisation reaches 1 per μm at 2.47 eV, and at 2.97 eV all of them do, a spread of 0.50 eV. By axis, it is first reached at 2.47 eV along a, 2.75 eV along b and 2.97 eV along c.", "Up to 9 eV, the mean ε₂, smoothed by 0.1 eV, has peaks of 8.2 at 3.8 eV and 9.6 at 5.5 eV.", "The mean index rises by 0.3082 from 656 to 486 nm, for an Abbe number of 5.4, which doesn't count, since the crystal absorbs at or near those wavelengths.", "Sunlight (AM1.5G) offers 8.3 mA/cm² above the band gap of 2.34 eV, of which a film 500 nm thick on a mirror, with no reflection at its front, absorbs 6.5 by direct transitions. With only the radiative loss of a perfect absorber with that gap, a film's efficiency would be 12.1%.", "Spin–orbit coupling, which is left out, narrows the least direct gap by an estimated 0.26 eV, and may move the onsets by as much.", "The remaining notes are on the crystal's structure and ground state.", "The ground state's band edges weren't searched for again with spin–orbit coupling, so its gap with that may be too wide."]}, "run_times": {"this_property": ["Our DFT code, HSE06 single point with band energies (12 atoms, 24 k-points, bands at 3 k-points): 4.1 min on 16 vCPUs (AMD EPYC).", "Our DFT code, r²SCAN+rVV10 single point with independent-particle optics (12 atoms, 48 k-points, 24-point k-mesh for the optics, 164 bands, k·p interpolation between the k-points): 3.4 min on 4 vCPUs (Intel Xeon).", "Our DFT code, r²SCAN+rVV10 single point with independent-particle optics (12 atoms, 48 k-points, 1 k-point for the optics, 36 empty bands): 69 s on 4 vCPUs (Intel Xeon).", "Together these used 84 vCPU-minutes."]}}